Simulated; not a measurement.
{"formula": "CsTlGeBr4", "space_group": "I4mm", "property": "Bader charges", "method": {"name": "r²SCAN+rVV10, with Bader's analysis of the density", "program": "our DFT code", "known_error": "In our tests on over 100 crystals, our DFT code's and VASP's mean charges of an element differed by 0.01 e in the median, and by about 0.3 e at most, in perchlorates, where our DFT code's match a calculation with all the electrons."}, "notes": ["Sites are numbered by element in the order of the structure's list, and are given only where an element's atoms differ by 0.05 e or more.", "A Bader charge is not an oxidation state: in a salt it's usually smaller, and in an alloy it also counts how the atoms share the space.", "Our own script averages the atoms' charges, and gives any maximum of the density on a bond between two like atoms of a non-metal or metalloid to those atoms.", "The values leave out spin–orbit coupling.", "The remaining notes are on the crystal's structure and ground state.", "Without spin–orbit coupling, the gap in r²SCAN+rVV10 of a halide of Tl or Pb is typically about 10% too narrow."], "values": {"mean_charges_e": {"Cs": 0.85, "Tl": 0.73, "Ge": 0.99, "Br": -0.64}, "charges_of_unlike_sites_e": {"Br1": -0.73, "Br2": -0.63, "Br3": -0.6}, "mean_basin_volumes_Å3": {"Cs": 39.1, "Tl": 35.3, "Ge": 16.8, "Br": 38.6}}, "structure": {"cell": {"a": 5.415, "c": 17.155}, "sites": [["Cs", "2a", 0, 0, 0], ["Tl", "2a", 0, 0, 0.2827], ["Ge", "2a", 0, 0, 0.6473], ["Br", "2a", 0, 0, 0.4659], ["Br", "2a", 0, 0, 0.7988], ["Br", "4b", 0, 0.5, 0.1467]], "relaxed_in": "r²SCAN+rVV10", "starting_structure": "a calculated one from the Alexandria database"}, "ground_state": {"method": "r²SCAN+rVV10", "program": "our DFT code", "energy_above_hull_meV_per_atom": 54, "magnetic_order": "none"}, "notes_on_the_results": {"notes": ["The basins leave out 2% of the cell, where the density is under 0.001 electrons per bohr³."]}, "run_times": {"this_property": ["Our DFT code, r²SCAN+rVV10 single point with Bader charges (7 atoms, 147 k-points): 29 s on 4 vCPUs (Intel Xeon)."]}}